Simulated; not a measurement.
{"formula": "NiIrTe4", "space_group": "P2/m", "property": "Mössbauer parameters", "of": {"nucleus": "193Ir"}, "method": {"name": "r²SCAN+rVV10", "program": "dft", "known_error": "These runs use's own PAW data, which differ from the ground state's."}, "notes": ["Spin–orbit coupling is left out, which can move the gradients at and beside Ir and Te. In our tests it moved some heavy elements' by next to nothing, and Bi's in Bi₂Se₃ by over half."], "values": {"sites": {"Ir": {"isomer_shift_mm_per_s": -0.51, "quadrupole_splitting_mm_per_s": 1.48, "Vzz_1e21_V_per_m2": 9.08, "asymmetry": 0.6, "Vzz_axis": "at 68° to its shortest bond (to Te)"}}}, "structure": {"cell": {"a": 5.341, "b": 3.94, "c": 6.745, "beta": 90.6}, "sites": [["Ni", "1a", 0, 0, 0], ["Ir", "1f", 0, 0.5, 0.5], ["Te", "2m", 0.2591, 0, 0.3386], ["Te", "2n", 0.235, 0.5, 0.845]], "relaxed_in": "r²SCAN+rVV10", "starting_structure": "a calculated one from the Alexandria database"}, "ground_state": {"method": "r²SCAN+rVV10", "program": "dft", "energy_above_hull_meV_per_atom": 5, "magnetic_order": "none"}, "notes_on_the_results": {"notes": ["The parameters are for atoms at rest. Velocities are for the γ ray of 73 keV. The splitting has the sign of eQVzz, for the ground level's tabulated quadrupole moment Q of +751 mb (Stone, IAEA, INDC(NDS)-0833, 2021).", "By Löwdin's projections in the DFT code, Ir's d orbitals hold 8.14 electrons, and dxy + dx²−y² − (dxz + dyz)/2 − dz² is +0.01, with z along the axis of Vzz. These counts move charge from anions to cations, so they compare only between sites with like neighbours, and to about 0.03 electron. A positive imbalance makes Vzz more positive, but uneven p orbitals, which aren't counted, often outweigh it.", "The isomer shift is against Ir metal, from the density at the nucleus by a straight line that is fitted to the measured shifts of 7 sites. So few sites make the known error itself unsure, and five of them are complex ions, which we calculated in salts of our own choice."]}, "run_times": {"this_property": ["r²SCAN+rVV10 single point with electric field gradients (6 atoms, 2,688 k-points): 22 s on 16 vCPUs (Intel Xeon).", "r²SCAN+rVV10 single point with electric field gradients on a coarser k-mesh as a check (6 atoms, 1,296 k-points): 1.7 min on 4 vCPUs (Intel Xeon).", "r²SCAN+rVV10 single point (6 atoms, 630 k-points): 15 s on 16 vCPUs (AMD EPYC).", "Together these used 17 vCPU-minutes."]}}